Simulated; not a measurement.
{"formula": "K3Ag3As2", "space_group": "R-3m", "property": "point defect", "of": {"defect": "As vacancy"}, "method": {"name": "r²SCAN+rVV10 supercell at one k-point, searched from several starting structures in PBEsol, corrected for its size, and set against HSE06's band edges", "program": "VASP 6.6.1, with our DFT code for the band edges and the permittivity, and pydefect 0.10.1 for the correction", "known_error": "Seven anion vacancies' levels were 0.6 eV from measured ones on average; formation energies were 0.5 eV off for Schottky and Frenkel pairs, nearly all in halides, and a like calculation of neutral oxygen vacancies was 0.8 eV off."}, "notes": ["Charges from +3 to −3 were calculated, in a supercell of 48 atoms whose images lie 11.5 Å apart. There, at one mean-value k-point, away from Γ, VASP relaxed 17 defect structures with PBEsol, and then, with r²SCAN+rVV10, the best at each charge that the defect held. A relaxation stops, often at its first step in the second functional, once it is predicted to gain under 4 meV more in the first or 8 meV in the second, and that gain is counted. One that runs out of steps may have up to 50 meV left. The size correction (after Kumagai and Oba) uses a static permittivity of 11.6 to 11.9 by axis.", "The remaining notes are on the crystal's structure and ground state.", "The gap in r²SCAN+rVV10 is typically 20 to 30% too narrow, by our tests."], "caution": "Some of these results are doubtful; see the notes after them.", "structure": {"cell": {"a": 5.909, "c": 21.313}, "sites": [["K", "3a", 0, 0, 0], ["K", "6c", 0, 0, 0.4089], ["Ag", "9d", 0.5, 0, 0.5], ["As", "6c", 0, 0, 0.2557]], "relaxed_in": "r²SCAN+rVV10", "starting_structure": "a measured one from the Crystallography Open Database"}, "values": {"host_band_gap_eV": 1.64, "stable_charges": [1, 0], "transition_levels": [{"charges": "+1/0", "above_valence_band_eV": 1.49, "below_conduction_band_eV": 0.15}], "formation_energy_with_fermi_level_at_valence_band_top_eV": {"+2": 1.09, "+1": 0.5, "0": 1.98, "-1": 3.9, "-2": 6.07}, "formation_energy_with_fermi_level_in_mid_gap_eV": 1.32, "growth_for_these_energies": {"favours_the_defect": "most", "chemical_potentials_from_elements_at_0_K_eV": {"As": -0.92}, "in_equilibrium_with": ["elemental Ag", "solid K₂AgAs from the Materials Project"]}, "opposite_growth": {"chemical_potentials_from_elements_at_0_K_eV": {"As": -0.24}, "in_equilibrium_with": ["elemental Ag", "solid K₂As₃ (structure by analogy)"], "adds_to_formation_energy_eV": 0.68}, "unpaired_electrons": {"+1": 0, "0": 1}, "capture_of_a_carrier": {"charge_before": 0, "captures": "hole", "zero_phonon_line_eV": 1.49, "relaxation_energy_eV": 0.18, "mean_phonon_energy_meV": 16, "huang_rhys_factor": 11.1, "classical_barrier_to_nonradiative_capture_eV": 2.41, "emission_peak_if_radiative_eV": 1.31, "emission_width_at_300_K_eV": 0.23}}, "ground_state": {"method": "r²SCAN+rVV10", "program": "our DFT code", "energy_above_hull_meV_per_atom": 0, "magnetic_order": "none"}, "notes_on_the_results": {"notes": ["Aligned by the mean electrostatic potential, HSE06's valence-band top lies 0.26 eV below r²SCAN+rVV10's, and its conduction-band bottom 0.10 eV above r²SCAN+rVV10's, whose gap is 1.28 eV with the supercell's settings. Unless it is said below, a deep level stays put while those edges move, so its depth changes by that edge's shift.", "No negative state was found to be stable in the gap (though the crossing (0/−1) lies only 0.28 eV inside the conduction band).", "At a charge of +1, its 3 nearest Ag (at first 2.55 Å away) move by under 0.05 Å on average. At a charge of 0, with one unpaired electron and 62% of the atoms' spin on two Ag, two As and three K, its 3 nearest Ag (at first 2.55 Å away) move about 0.05 Å inwards.", "At a charge of 0 the defect can capture a hole from the valence-band top, which frees 1.49 eV. The atoms then move, by 2.9 amu^½ Å in mass-weighted distance, and give 0.18 eV to phonons, so the emission peaks at 1.31 eV. Of that relaxation, 0.08 eV is the correction for the cell's size, mostly for the ions' polarisation beyond it. The motion and its forces are only those within the cell. By the forces that set off that motion, the phonons' mean energy is 16 meV, and so the Huang–Rhys factor is 11. That makes the band 0.13 eV wide at half its height in the cold, and 0.23 eV at 300 K. The two states' parabolas cross 2.4 eV up, which is the classical barrier to capture without light. Any error in HSE06's gap passes into these energies. Stiff modes rule the phonons' mean energy, so the Huang–Rhys factor is a lower bound. In our tests in GaN, this method's emission peaks were 0.15 to 0.9 eV too low.", "With the Fermi level at the valence-band top, the formation energy is 8.36 eV at a charge of −3. By these runs that charge is never stable, and in a larger cell the defect may not keep it.", "At a charge of +2, where it isn't stable, the last carriers may be the band's own, which only so small a cell holds near the defect."]}, "run_times": {"this_property": ["Our DFT code, r²SCAN single point, 2 runs (8 atoms): 6 s (50 k-points) and 6 s (196 k-points) on 4 vCPUs (AMD EPYC).", "Our DFT code, r²SCAN single point with band energies, 2 runs (8 atoms, 50 k-points): 4 s (bands at 12 k-points) and 7 s (bands at 48 k-points) on 4 vCPUs (AMD EPYC).", "Our DFT code, HSE06 single point with band energies (8 atoms, 108 k-points, bands at 2 k-points): 78 s on 16 vCPUs (AMD EPYC).", "Our DFT code, r²SCAN single point with band energies (8 atoms, 108 k-points, bands at 4 k-points): 8 s on 4 vCPUs (AMD EPYC).", "Our DFT code, r²SCAN DFPT Γ-point phonons, permittivity and Born charges with their ground state (8 atoms, 128 k-points, further k-points of its own for the field's response): 62 s on 16 vCPUs (AMD EPYC).", "pydefect, finite-size charge corrections, 22 runs: 2 to 4 s each on 4 vCPUs, summing to 56 s.", "Its runs, timed or not, include those on the perfect crystal, and any on an element, but not those behind its hull of competing phases."]}}